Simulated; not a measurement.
{"formula": "Fe2Co2Al7", "space_group": "C2/m", "property": "magnetocrystalline anisotropy and orbital moments", "method": {"name": "r²SCAN with spin–orbit coupling, in the projected form, by second variation, summed by tetrahedra, without the spins' canting", "program": "dft", "known_error": "On 20 ferromagnetic metals in our tests, given their measured structures and orders, it had the measured easy direction for 16 and the anisotropy constant within a factor of two for 10, but another order can reverse its sign. r²SCAN has no unique form for spins that can tilt. On 60 random magnets with small cells, in the DFT code but with smearing, older PAW data and coarser k-meshes, the spin–orbit part in its multicollinear form, which we trust less, differed from the projected form's by a median of 21%, and had the other sign for 6."}, "notes": ["The anisotropy field is 2K/M, the magnetic hardness is √(K/μ₀M²), and the bound on the energy product is for a coercivity as large as that field.", "The anisotropy is for 0 K, and includes the dipolar energy. We haven't tested the orbital moments against measurements.", "An element's sites are numbered as they come in the structure.", "The remaining notes are on the crystal's structure and ground state.", "r²SCAN puts the magnetic metals Cr, Fe and Co too low in energy beside many of their compounds, so one that has been made can seem unstable, most of all where that element is among its competing phases.", "r²SCAN can give a metal moments that are too large, or that the real one lacks, and can choose the wrong order."], "values": {"anisotropy_constant_MJ_per_m3": 0.2, "anisotropy_energy_meV_per_magnetic_atom": 0.046, "easy_axis": "b", "hard_axis": "[−0.12 0 1]", "direction_is_clear_of_the_k_point_error": true, "anisotropy_field_T": 1.2, "magnetic_hardness_parameter": 1.23, "bound_on_the_energy_product_kJ_per_m3": 34, "spin_magnetisation_T": 0.41, "orbital_moments_μB": {"spins along b": {"Fe": 0.045, "Co": 0.041, "Al1": -0.001}, "spins along [1 0 0.31]": {"Fe": 0.052, "Co": 0.04, "Al1": 0.003}}}, "structure": {"cell": {"a": 6.109, "b": 7.569, "c": 6.447, "beta": 102.41}, "sites": [["Fe", "4i", 0.3866, 0, 0.6331], ["Co", "4g", 0, 0.2928, 0], ["Al", "2c", 0, 0, 0.5], ["Al", "4i", 0.1827, 0, 0.9303], ["Al", "8j", 0.2109, 0.2996, 0.6966]], "relaxed_in": "r²SCAN", "starting_structure": "a calculated one from the Alexandria database"}, "ground_state": {"method": "r²SCAN", "program": "dft", "energy_above_hull_meV_per_atom": 53, "magnetic_order": "ferromagnetic"}, "notes_on_the_results": {"notes": ["Spin–orbit coupling is added to the collinear state by second variation. In r²SCAN the spin moments within atomic spheres are Fe 2.02, Co 0.94, Al1 −0.03, Al2 −0.05, Al3 −0.05 μB. The magnetic atoms are taken to be those of Fe and Co.", "The easiest direction is b. Spins along [1 0 0.31] cost 0.046 meV per magnetic atom more, and along [−0.12 0 1], the hardest, 0.100. The barrier between the first two is K = 0.202 MJ/m³, to within about 0.004 from the k-points and how they are summed.", "In meV per magnetic atom, the energy along [1 0 0.31] less that along b is made of +0.045 from spin–orbit coupling in second variation with smearing, +0.000 from removing the smearing and +0.001 from the dipolar fields between the atoms (without a sample's shape). Half the change in each element's spin–orbit energy is Fe +0.038, Co +0.007, Al −0.001. That splits what two elements cause together equally between them, and would add up to the first part if second order were exact.", "Orbital moments are means over a site's atoms, projected on orthogonalised (Löwdin) atomic orbitals, in second variation, and positive where parallel to the atom's spin.", "The dipolar part is summed over the spin density of the run without spin–orbit coupling. It leaves out each atom's field on itself, taking an atom to be all the points that lie nearest to it.", "In its projected form, r²SCAN sees the spin density only along the direction that is being tested, so a tilt of the spins away from that direction has no exchange field. Symmetry lets the spins cant when they lie along some of these directions. The projected form leaves out the energy of that canting, which can exceed the whole anisotropy, and reverse its sign.", "The finest k-mesh has 2,304 points. The directions' energies are summed on it by tetrahedra, which have no smearing but converge more slowly with the k-mesh. The density, the spin and orbital moments and the elements' shares have a Gaussian smearing of 0.1 eV. The PAW data and the cutoff, of 561 eV, are the defaults of the DFT code."]}, "run_times": {"this_property": ["r²SCAN single point (11 atoms, 288 k-points, spin-polarised): 69 s on 4 vCPUs (Intel Xeon).", "NumPy and SciPy, dipolar sum over the spin density: 10 s on 4 vCPUs (Intel Xeon).", "r²SCAN single point with force-theorem magnetic anisotropy, continued from the converged state (11 atoms, 288 k-points, 2,304-point k-mesh for the non-self-consistent bands, spin-polarised): 9.4 min on 4 vCPUs (Intel Xeon).", "Together these used 43 vCPU-minutes."]}}